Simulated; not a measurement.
{"formula": "AlTi4N3", "space_group": "P6_3/mmc", "property": "surface energy and work function", "of": {"face": "(1 0 -1 1)", "terminations": ["AlTi, with N at 0.25 Å beneath it as cut", "Ti, with TiN at 0.31 Å beneath it as cut"]}, "method": {"name": "r²SCAN on a slab", "program": "dft", "known_error": "In our r²SCAN tests, work functions were 0.2 eV too low on average and up to 0.7 (37 faces of 16 crystals), and five elements' mean surface energies within 21% of measurement; compounds' are untested."}, "notes": ["The surface stress is rough: in our test on one face of a metal, it went from 0.8 to 1.9 N/m with the mesh and the thickness.", "The cut parts a slightly buckled plane of atoms, and a face that ends in the whole plane can have very different values.", "The cut breaks 35.6 Ti–Ti (2.91 to 3.05 Å), 21.4 Ti–N (2.07 to 2.13 Å), 8.6 Al–Ti (2.82 Å) and 5.7 Al–Al (2.98 Å) bonds per nm², for the two new faces together.", "The slab's two sides differ, so its energy and stress are their means, and any pair of numbers is in the order of the terminations.", "The slab is bare and stoichiometric. A learned potential (PET-OMat) chose its cut and starting positions, from which r²SCAN relaxed it, with its middle held. A reconstruction may have been missed, and no other thickness was tried."], "caution": "The crystal's structure or ground state is in some doubt; see the notes after the results.", "structure": {"cell": {"a": 2.98, "c": 23.405}, "sites": [["Al", "2c", "1/3", "2/3", 0.25], ["Ti", "4e", 0, 0, 0.1544], ["Ti", "4f", "1/3", "2/3", 0.0539], ["N", "2a", 0, 0, 0], ["N", "4f", "1/3", "2/3", 0.6052]], "relaxed_in": "r²SCAN", "starting_structure": "a measured one from the Crystallography Open Database", "slab": {"atoms": 64, "thickness_A": 10.3, "surface_cell": {"a": 2.98, "b": 23.59, "gamma": 86.4}}}, "values": {"mean_surface_energy_J_per_m2": 2.82, "work_function_eV": [4.26, 3.9], "mean_tensile_surface_stress_averaged_over_directions_N_per_m": 0.9, "outer_atoms_move_out_from_slab_middle_A": [{"Ti": -0.14, "Al": -0.14}, {"Ti": -0.18}]}, "ground_state": {"method": "r²SCAN", "program": "dft", "energy_above_hull_meV_per_atom": 0, "magnetic_order": "none"}, "notes_on_the_results": {"notes": ["Another cut of this face gives 2.78 J/m², as the mean of its two sides.", "The remaining notes are on the crystal's structure and ground state.", "The ground state's bands, in r²SCAN, touch or overlap only slightly, and that functional can close a real gap."]}, "run_times": {"this_property": ["The learned potential PET-OMat, first guess at the structure, which DFT may not use (16 atoms): 11 s on 4 vCPUs (AMD EPYC).", "The learned potential PET-OMat, screening and relaxations of candidate slabs, 5 runs: from 31 s (at most 112 atoms, 1 face) to 2.1 min (at most 112 atoms, 11 faces) on 16 vCPUs, summing to 5.9 min.", "r²SCAN relaxation in a fixed cell, 5 runs (cell with vacuum): from 18 s (16 atoms, 169 k-points, 5 steps) to 19 min (64 atoms, 26 k-points, 9 steps) on 16 vCPUs (AMD EPYC), summing to 49 min.", "r²SCAN single point, 8 runs: from 8 s (16 atoms, 361 k-points, cell with vacuum) to 15 min (64 atoms, 57 k-points, cell with vacuum) on 16 vCPUs, summing to 25 min.", "Together these used 21 vCPU-hours.", "These runs were for 5 cuts of its faces together."]}}